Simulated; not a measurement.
{"formula": "In2O3", "space_group": "Ia-3", "property": "relaxed structure and ground state", "method": {"name": "B3LYP", "program": "dft", "in_general": "The crystal is relaxed with density functional theory in a plane-wave PAW code, using B3LYP, a hybrid functional that was fitted to molecules, with a fifth of exact exchange, with spin. DFT starts from a learned potential's guess (PET-MAD or PET-OMat) where that lies near the starting structure, and from the starting structure too where the guess goes far. A few collinear magnetic orders are tried wherever a moment survives, and the relaxation keeps the starting symmetry unless such an order lowers it. All this is at 0 K, for perfectly ordered crystals, without zero-point energy, spin–orbit coupling, a Hubbard U or long-range dispersion forces. Here r²SCAN relaxes each crystal first and searches its magnetic orders. B3LYP then relaxes it again on a coarser k-mesh, and its energy is corrected to the usual mesh by the change that r²SCAN shows between the two. In HSE06, where we tested it, that leaves an error of about 2 meV per atom in an insulator, and up to 20 in a metal. Where both functionals give a crystal no moments and a gap of over 0.15 eV, and r²SCAN shows that the coarser mesh displaces its structure, that is corrected in the same way."}, "structure": {"cell": {"a": 10.241}, "sites": [["In", "8a", 0, 0, 0], ["In", "24d", 0.2832, 0, 0.25], ["O", "48e", 0.0957, 0.1399, 0.6322]], "relaxed_in": "B3LYP", "starting_structure": "a measured one from the Crystallography Open Database", "before_relaxation": {"space_group": "Ia-3", "cell": {"a": 10.117}, "sites": [["In", "8a", 0, 0, 0], ["In", "24d", 0.2837, 0, 0.25], ["O", "48e", 0.0942, 0.1412, 0.6296]]}}, "values": {"volume_Å3_per_atom": 13.43, "density_g_per_cm3": 6.87, "formation_energy_eV_per_atom": -1.684, "band_gap_eV": 2.74, "least_direct_gap_eV": 2.74, "magnetic_order": "none"}, "measured": ["Measured at an unlisted temperature: a = 10.117 Å (Marezio, Acta Crystallographica, 1966; COD 2310009). The relaxed volume is 3.7% larger. In the measured cell, the relaxed fractional coordinates put every atom within 0.04 Å of its measured place."], "notes_on_the_results": {"notes": ["Relaxed In₂O₃: space group Ia-3, 40 atoms in the primitive cell, 13.43 Å³ per atom, 6.87 g/cm³", "Neighbours: In1 has 6 O at 2.20 Å [InO₆ octahedron, angles 81 to 99°]. In2 has 6 O (2 at 2.15, 2 at 2.22 and 2 at 2.25 Å). O has 4 In at 2.15 to 2.25 Å. The shortest In–In distance is 3.39 Å.", "Formation energy: −1.684 eV per atom, from tetragonal In (space group I4/mmm) and O₂ molecules.", "Magnetism: no moments.", "r²SCAN had relaxed the crystal to 13.10 Å³ per atom.", "Band gap (B3LYP): 2.74 eV, direct, at Γ. On this structure r²SCAN's gap is 1.51 eV, and direct."]}, "run_times": {"this_calculation": ["The learned potential PET-MAD, first guess at the structure, which DFT may not use (40 atoms): 16 s on 4 vCPUs (Intel Xeon).", "r²SCAN single point, 2 runs (40 atoms, 3×3×3 k-mesh): 16 s and 43 s (spin-polarised) on 4 vCPUs.", "r²SCAN single point (40 atoms, 5×5×5 k-mesh): 3 s on one H100 GPU.", "r²SCAN single point (40 atoms, 5×5×5 k-mesh): 6 s on 16 vCPUs (AMD EPYC).", "r²SCAN relaxation (40 atoms, 3×3×3 k-mesh, 6 steps): 6 s on one H100 GPU.", "B3LYP relaxation (40 atoms, 3×3×3 k-mesh, 4 steps): 2.3 min on 32 vCPUs (AMD EPYC).", "r²SCAN single point with band energies (40 atoms, 3×3×3 k-mesh, bands at 25 k-points): 11 s on 16 vCPUs (AMD EPYC).", "r²SCAN single point with band energies (40 atoms, 3×3×3 k-mesh, bands at 2 k-points): 14 s on 4 vCPUs (AMD EPYC).", "B3LYP single point with band energies (40 atoms, 3×3×3 k-mesh, bands at 1 k-point): 42 s on 32 vCPUs (AMD EPYC).", "Together these used 1.8 vCPU-hours and 8 s of an H100."]}}